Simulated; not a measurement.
{"formula": "MnTi4N5", "space_group": "I4/m", "property": "Bader charges", "method": {"name": "r²SCAN, with Bader's analysis of the density", "program": "our DFT code", "known_error": "In our tests on over 100 crystals, our DFT code's and VASP's mean charges of an element differed by 0.01 e in the median, and by about 0.3 e at most, in perchlorates, where our DFT code's match a calculation with all the electrons."}, "notes": ["A Bader charge is not an oxidation state: in a salt it's usually smaller, and in an alloy it also counts how the atoms share the space.", "Our own script averages the atoms' charges, and gives any maximum of the density on a bond between two like atoms of a non-metal or metalloid to those atoms.", "Electrons between the atoms, as in an electride, count as an atom's unless the density has a maximum there.", "The remaining notes are on the crystal's structure and ground state.", "r²SCAN can give a metal moments that are too large, or that the real one lacks, and can choose the wrong order."], "values": {"mean_charges_e": {"Mn": 1.38, "Ti": 1.88, "N": -1.78}, "mean_basin_volumes_Å3": {"Mn": 8.2, "Ti": 7.6, "N": 11.3}}, "structure": {"cell": {"a": 6.726, "c": 4.213}, "sites": [["Mn", "2a", 0, 0, 0], ["Ti", "8h", 0.1995, 0.3937, 0], ["N", "2b", 0, 0, 0.5], ["N", "8h", 0.1001, 0.6947, 0]], "relaxed_in": "r²SCAN", "starting_structure": "a calculated one from the Alexandria database"}, "ground_state": {"method": "r²SCAN", "program": "our DFT code", "energy_above_hull_meV_per_atom": 21, "magnetic_order": "antiferromagnetic"}, "run_times": {"this_property": ["Our DFT code, r²SCAN single point with Bader charges (20 atoms, 576 k-points, spin-polarised): 49 s on 16 vCPUs (AMD EPYC)."]}}